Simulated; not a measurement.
{"formula": "Sr2CoSi2O7", "space_group": "P-42_1m", "property": "lattice thermal conductivity", "of": {"temperature_K": 300}, "method": {"name": "the phonons' Boltzmann equation with three-phonon, four-phonon and isotope scattering but none by spins, and wave-like tunnelling between branches, on forces from r²SCAN+U", "program": "The DFT code, phono3py 4.13 and FourPhonon 1.3, with our own scripts for the force constants", "known_error": "In our test of r²SCAN near 300 K on 44 crystals that are bonded in three dimensions, it lay typically 13% above single crystals' measured values and 50% above polycrystals', and one in ten was off by a factor of 2. None of those was a metal or a magnet, or held hydrogen."}, "notes": ["The crystal is taken as perfectly ordered, and any mixing of its elements on one kind of site, as in a solid solution, would usually lower the conductivity, and greatly if their masses differ widely.", "The conductivity is a mean over directions, for the perfect lattice as it is at 0 K, whether or not that survives to this temperature.", "The force constants were fitted to the forces in 58 randomly displaced supercells, with Born charges found by perturbation theory with PBEsol+U, on the crystal as relaxed in that, with a U of 3.32 eV on Co.", "The forces are those of the antiferromagnetic state that was calculated, at 0 K. Heat that the spins carry is left out, and so is their scattering of phonons. That scattering would lower the lattice's part, above all where the spins are disordered. In our test at 300 K, MnF₂, MnO and MnTe, and NiO and Fe₂O₃ with a U, came out at 0.7 to 1.4 times their measured conductivities, but Cr₂O₃ at 3.4 times.", "The strongest bonds set the cubic forces' share, which says little of a loosely held atom.", "The carriers' medians are weighted by the heat that each mode carries, and that of the free path needn't be the product of the other two. These medians follow whichever modes still carry the heat, so more scattering can raise them.", "Branches are counted from the lowest at each wavevector.", "The phonons' mesh has 225 wavevectors, and a listed mode's share of the heat is that of all its equivalent wavevectors together. The modes nearest Γ also stand for the longer waves that the mesh misses, so their shares, and those of the lowest frequencies, depend on the mesh.", "Tunnelling between branches is in the conductivity, and is left out of the shares of the heat and of the medians.", "An element's sites are numbered in the order in which the structure lists them.", "The heat capacity and the diffusivity too are the vibrations' alone.", "Wavevectors q are in the reciprocal axes of the conventional cell.", "The remaining notes are on the crystal's structure and ground state.", "In our tests on oxides, the gap in r²SCAN with a U missed measured ones by 0.5 eV on average, and was about as often too wide as too narrow.", "r²SCAN+U can choose the wrong magnetic order, or give one to a crystal that really has none."], "structure": {"cell": {"a": 8.036, "c": 5.165}, "sites": [["Sr", "4e", 0.1658, 0.6658, 0.4934], ["Co", "2a", 0, 0, 0], ["Si", "4e", 0.3618, 0.8618, 0.0548], ["O", "2c", 0, 0.5, 0.8381], ["O", "4e", 0.3602, 0.8602, 0.7449], ["O", "8f", 0.0795, 0.1917, 0.7991]], "relaxed_in": "r²SCAN+U (U = 2.3 eV on Co)", "starting_structure": "a calculated one from the Materials Project"}, "values": {"conductivity_W_per_m_K": 2.1, "conductivity_by_axis_W_per_m_K": {"a": 2.2, "b": 2.2, "c": 1.9}, "isotopically_pure_conductivity_W_per_m_K": 2.1, "conductivity_in_100_nm_grains_W_per_m_K": 1.6, "conductivity_by_axis_within_one_100_nm_grain_W_per_m_K": {"a": 1.7, "b": 1.7, "c": 1.5}, "frequency_below_which_heat_is_carried_in_100_nm_grains_cm-1": {"50%": 58, "90%": 194}, "percent_of_heat_by_the_lowest_three_branches_in_100_nm_grains": 69, "lattice_thermal_diffusivity_mm2_per_s": 1.0, "isochoric_heat_capacity_MJ_per_m3_K": 2.13, "heat_carriers": {"median_free_path_nm": 29, "median_speed_km_per_s": 3.0, "median_lifetime_ps": 10, "percent_of_heat_capacity_that_carries_half_the_heat": 0.43}, "frequency_below_which_heat_is_carried_cm-1": {"50%": 49, "90%": 159}, "percent_of_heat_by_frequency_cm-1": {"0 to 50": 55, "50 to 100": 28, "100 to 150": 7, "150 to 200": 4, "200 to 250": 2, "250 to 300": 1, "over 300": 4}, "percent_of_heat_by_branch": {"1": 23, "2": 35, "3": 20, "4": 3, "5": 0, "6": 1, "7 to 72": 18}, "modes_that_carry_the_most_heat": [{"branch": 2, "at": "q = (1/5, 0, 0)", "equivalent_wavevectors": 4, "frequency_cm-1": 30, "speed_km_per_s": 3.4, "lifetime_ps": 47, "percent_of_heat": 13.8}, {"branch": 1, "at": "q = (1/5, 0, 1/9)", "equivalent_wavevectors": 8, "frequency_cm-1": 35, "speed_km_per_s": 3.0, "lifetime_ps": 23, "percent_of_heat": 8.4}, {"branch": 3, "at": "q = (1/5, 0, 0)", "equivalent_wavevectors": 4, "frequency_cm-1": 49, "speed_km_per_s": 5.4, "lifetime_ps": 11, "percent_of_heat": 8.0}, {"branch": 3, "at": "q = (0, 0, 1/9)", "equivalent_wavevectors": 2, "frequency_cm-1": 44, "speed_km_per_s": 5.9, "lifetime_ps": 17, "percent_of_heat": 6.1}, {"branch": 2, "at": "q = (1/5, 0, 1/9)", "equivalent_wavevectors": 8, "frequency_cm-1": 37, "speed_km_per_s": 3.2, "lifetime_ps": 12, "percent_of_heat": 5.0}, {"branch": 2, "at": "q = (1/5, 1/5, 1/9)", "equivalent_wavevectors": 8, "frequency_cm-1": 45, "speed_km_per_s": 3.0, "lifetime_ps": 10.0, "percent_of_heat": 3.3}, {"branch": 1, "at": "q = (1/5, 1/5, 0)", "equivalent_wavevectors": 4, "frequency_cm-1": 34, "speed_km_per_s": 2.8, "lifetime_ps": 20, "percent_of_heat": 3.3}, {"branch": 3, "at": "q = (1/5, 0, 1/9)", "equivalent_wavevectors": 8, "frequency_cm-1": 63, "speed_km_per_s": 4.6, "lifetime_ps": 3.2, "percent_of_heat": 2.7}], "heat_capacity_weighted_anharmonic_linewidth_percent_of_frequency": 3.7, "cubic_forces_at_classical_thermal_displacements_percent_of_harmonic": 14, "four_phonon_percent_of_heat_carrying_phonons_scattering": 11, "tunnelling_percent_of_conductivity": 18}, "ground_state": {"method": "r²SCAN+U", "program": "dft", "energy_above_hull_meV_per_atom": 0, "magnetic_order": "antiferromagnetic"}, "notes_on_the_results": {"notes": ["The conductivity would be 12% higher without four-phonon scattering, and unchanged in the relaxation-time approximation.", "Our own correction for the longest sound waves, which phono3py's mesh samples poorly, gives 18% of the conductivity.", "The grains' walls are taken to scatter every phonon. The conductivity in grains includes 0.40 W/(m K) of tunnelling, which was calculated again with the walls' scattering added to the modes' widths. The values by axis within one grain include tunnelling.", "Tunnelling isn't calculated again for the mean values without four-phonon scattering and with one isotope of each element, but is held at 0.40 W/(m K).", "By the fitted force constants, the lowest optical mode at Γ is 73 cm⁻¹, moving the atoms mostly perpendicular to c, with 89% of its kinetic energy on Sr; and the lowest mode of the waves that double the cell, at X, is 59 cm⁻¹, with 44% of its kinetic energy on Sr, 31% on O (19% on O3), 13% on Co and 11% on Si. A mode can be low because its atoms are heavy, so these shares needn't show which atom is held most loosely.", "A separate calculation of its harmonic spectrum, by frozen waves, found no imaginary mode at its own wavevectors."]}, "run_times": {"this_property": ["Drawing of randomly displaced supercells: 2 s on 4 vCPUs (AMD EPYC).", "r²SCAN+U single point, 62 runs (spin-polarised): from 20 s (96 atoms, 2 k-points) to 2.0 min (120 atoms, 2×2×2 k-mesh) on 16 vCPUs, summing to 38 min.", "PBEsol+U single point, 4 runs (24 atoms, spin-polarised): from 12 s (16 k-points, light settings) to 20 s (24 k-points) on 4 vCPUs (AMD EPYC), summing to 63 s.", "PBEsol+U single point (24 atoms, 175 k-points, spin-polarised): 18 s on 16 vCPUs (AMD EPYC).", "PBEsol+U search for the lowest filling of the orbitals, 2 runs (24 atoms, 8 k-points, spin-polarised, light settings): 11 to 37 s each on 4 vCPUs (AMD EPYC).", "PBEsol+U relaxation (24 atoms, 24 k-points, spin-polarised, 6 steps): 17 s on 16 vCPUs (AMD EPYC).", "PBEsol+U single point with band energies, 2 runs (24 atoms, 175 k-points, spin-polarised): 22 s (bands at 6 k-points) and 36 s (bands at 43 k-points) on 16 vCPUs (AMD EPYC).", "PBEsol+U DFPT permittivity and Born charges with their ground state (24 atoms, 24 k-points, further k-points of its own for the field's response, spin-polarised): 33 s on 16 vCPUs (AMD EPYC).", "phono3py and FourPhonon, phonon Boltzmann transport with three-phonon scattering and randomly sampled four-phonon processes, after a fit of force constants to given forces (24 atoms, 225 three-phonon q-points): 2.4 min on 16 vCPUs (AMD EPYC).", "Together these used 11 vCPU-hours."]}}